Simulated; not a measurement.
{"formula": "CaHfTi2O7", "space_group": "P-1", "property": "doping limits", "method": {"name": "r²SCAN supercells of the charged native defects, at one k-point, corrected for their size, and set against HSE06's band edges", "program": "VASP 6.6.1, with our DFT code for the band edges and the permittivity, and pydefect 0.10.1 for the correction", "known_error": "Where two crystals' limits differed by 0.75 eV or more, the one with the lower value had reached the higher measured carrier density in 26 of 26 p-type pairs, mostly against three oxides, and 36 of 47 n-type ones, and in wide gaps the limits can be too hopeful by 0.7 eV or more."}, "notes": ["A limit is the Fermi level at which the first of these native defects costs nothing, and says nothing of whether a dopant dissolves or is shallow.", "The remaining notes are on the crystal's structure and ground state.", "In a wide-gap oxide of Ti, V, Nb, Ta, Mo or W, the gap in r²SCAN is typically 0 to 15% below the measured edge of absorption, by our tests."], "caution": "Some of these results are doubtful; see the notes after them.", "values": {"host_band_gap_eV": 4.63, "p_type_limit_above_valence_band_eV": null, "n_type_limit_below_conduction_band_eV": 0.15, "growth_for_these_limits": "the best for each doping", "are_only_lower_bounds": true}, "structure": {"cell": {"a": 7.188, "b": 7.216, "c": 11.335, "alpha": 81.03, "beta": 80.87, "gamma": 60.64}, "sites": [["Ca", "2i", 0.0002, 0.2451, 0.0095], ["Ca", "2i", 0.2527, 0.4995, 0.4998], ["Hf", "2i", 0.2544, 0.9989, 0.4756], ["Hf", "2i", 0.4993, 0.7551, 0.9739], ["Ti", "2i", 0.0838, 0.4774, 0.2531], ["Ti", "2i", 0.1272, 0.8768, 0.2454], ["Ti", "2i", 0.3589, 0.6341, 0.7475], ["Ti", "2i", 0.374, 0.1287, 0.7515], ["O", "2i", 0.0381, 0.882, 0.4178], ["O", "2i", 0.0666, 0.2226, 0.7858], ["O", "2i", 0.0775, 0.838, 0.7825], ["O", "2i", 0.1111, 0.3256, 0.4015], ["O", "2i", 0.1655, 0.3927, 0.1032], ["O", "2i", 0.2111, 0.8764, 0.0706], ["O", "2i", 0.2444, 0.4458, 0.7219], ["O", "2i", 0.2991, 0.5553, 0.2784], ["O", "2i", 0.3397, 0.9248, 0.2933], ["O", "2i", 0.3774, 0.1166, 0.5823], ["O", "2i", 0.3798, 0.705, 0.5734], ["O", "2i", 0.3808, 0.1247, 0.9207], ["O", "2i", 0.3841, 0.5344, 0.9163], ["O", "2i", 0.4438, 0.8353, 0.792]], "relaxed_in": "r²SCAN", "starting_structure": "a guess, made by putting other elements into another crystal's structure, and relaxing or resizing it with learned potentials"}, "ground_state": {"method": "r²SCAN", "program": "our DFT code", "energy_above_hull_meV_per_atom": 0, "magnetic_order": "none"}, "notes_on_the_results": {"notes": ["The limits are from vacancies of Ca, Hf, Ti and O; interstitial Ca, Hf, Ti and O; the antisites O on Ca, O on Hf, O on Ti, Ca on O, Hf on O, Hf on Ca, Ti on O, Ti on Ca, Ca on Hf and Ca on Ti. Of the sites of Ti and O, only three each were calculated. Net charges are in brackets, with any spin. With its electrons paired, each is taken at its usual charges, or, if it has none, at growing charges of both signs, up to one that is too great for it, and beyond 4 only as far as its ions' full charges lead. Unpaired electrons are tried where one of those states has a level for them. A listed state needn't be the defect's stable one anywhere in the gap, and at a high charge may include carriers that the host traps beside it. The supercell has 132 atoms, and its images lie 12.4 Å apart. There, at one mean-value k-point, away from Γ, VASP relaxed 167 defect structures with PBEsol, and then, with r²SCAN, each defect's best at each charge that it held. A relaxation stops, often at its first step in the second functional, once it is predicted to gain under 4 meV more in the first or 8 meV in the second, and that gain is counted. One that runs out of steps may have up to 50 meV left. The size correction (after Kumagai and Oba) uses a static permittivity of 37 to 56 by axis.", "Aligned by the mean electrostatic potential, HSE06's valence-band top lies 0.68 eV below r²SCAN's, and its conduction-band bottom 0.56 eV above r²SCAN's, whose gap is 3.39 eV with the supercell's settings. These values leave out spin–orbit coupling, which hardly changes the ground state's gap. HSE06 can make a gap this wide too narrow, and both limits too hopeful. In our tests the limits were up to 0.7 eV too hopeful in main-group oxides and nitrides, and the gaps fell shortest in salts, while those of titanates and a tantalate were about right. The chemical potentials are bounded by the crystal's competing phases, calculated in our DFT code with r²SCAN at 0 K, and by O₂ at 1000 K and 1 bar, with free energies from CODATA and the NIST-JANAF tables. Any lower form of its own formula is ignored.", "p-type limit: not settled, since the atoms didn't settle around one form of Ti on O (6+), which might pin first. The structures that did settle put it at 1.95 eV or more, counted from the valence-band top into the gap. With the Fermi level at that value, Hf on Ca (2+) costs nothing. This is with chemical potentials, counted from the elements at 0 K, of −6.06 eV for Ca, −9.21 eV for Hf, −7.88 eV for Ti and −1.10 eV for O, in equilibrium with O₂ gas at 1000 K and 1 bar, solid HfO₂ from the Materials Project and solid CaTiO₃ from the Materials Project.", "In that growth, with the Fermi level at the valence-band top, the formation energies, in the order in which the donors would pin it, are −3.90 eV for Hf on Ca (2+), −3.86 eV for the O vacancy (2+), −5.61 eV for interstitial Ti (4+), −8.28 eV for Ti on O (6+), −2.71 eV for Ti on Ca (2+), −4.65 eV for interstitial Hf (4+), −6.90 eV for Hf on O (6+), −5.27 eV for Ti on O (5+, spin 1/2), −4.20 eV for Ca on O (4+), −2.57 eV for interstitial Ti (3+, spin 1/2), −3.74 eV for Hf on O (5+, spin 1/2), −1.95 eV for Ti on O (4+, spin 1), −1.29 eV for interstitial Hf (3+, spin 1/2), −0.38 eV for interstitial Ca (2+), −0.14 eV for the O vacancy (+, spin 1/2), 0.59 eV for Ca on O (3+, spin 1/2), 1.05 eV for Hf on O (4+), 1.48 eV for Ti on O (3+, spin 1/2), 0.50 eV for Ti on Ca (+, spin 1/2), 2.75 eV for O on Ti (5+, spin 3/2), 3.46 eV for O on Ti (3+, spin 1/2), 4.17 eV for Hf on O (3+, spin 1/2), 3.40 eV for O on Ca (2+), 3.94 eV for Ca on O (2+), 4.75 eV for O on Ti (2+), 6.20 eV for Ti on O (2+), 3.69 eV for O on Ca (+, spin 1/2), 3.88 eV for interstitial Ca (+, spin 1/2), 8.09 eV for Hf on O (2+) and 6.54 eV for O on Hf (+, spin 1/2). For O on Ti (4+) there is only a rough estimate from PBEsol, by which it would pin the Fermi level later. Hf on Ca (2+) has 8 O at 2.11 to 2.64 Å, where Ca had 8 O at 2.39 to 2.52 Å.", "n-type limit: 0.15 eV, counted from the conduction-band bottom into the gap. With the Fermi level there, Ca on Ti (2−) costs nothing. By HSE06's edges that is too near the edge to tell whether n-type doping is hindered. This is in the growth that favours n-type doping most, with chemical potentials, counted from the elements at 0 K, of −2.98 eV for Ca, −2.89 eV for Hf, −1.52 eV for Ti and −4.26 eV for O, in equilibrium with solid HfO₂ from the Materials Project, solid Ti₄O₇ from the Materials Project and solid Ti₂O₃ from the Materials Project.", "In that growth, with the Fermi level at the conduction-band bottom, the formation energies, in the order in which the acceptors would pin it, are −0.29 eV for Ca on Ti (2−), −0.16 eV for Ca on Hf (2−), 0.07 eV for the Ca vacancy (2−), 0.16 eV for the Ti vacancy (4−), 0.62 eV for O on Ca (4−), 0.34 eV for interstitial O (2−), 1.33 eV for O on Hf (6−), 1.24 eV for the Hf vacancy (4−), 3.01 eV for the Ti vacancy (3−, spin 1/2), 5.41 eV for O on Ti (4−), 4.46 eV for the Hf vacancy (3−, spin 1/2), 6.55 eV for O on Hf (4−), 5.11 eV for O on Ca (2−), 7.69 eV for O on Ti (3−, spin 1/2), 8.64 eV for O on Hf (3−, spin 1/2), 3.39 eV for interstitial O (−, spin 1/2), 3.77 eV for the Ca vacancy (−, spin 1/2), 4.00 eV for Ca on Ti (−, spin 1/2), 10.37 eV for O on Ti (2−), 11.23 eV for O on Hf (2−), 8.46 eV for O on Ca (−, spin 1/2), 13.13 eV for O on Ti (−, spin 1/2) and 13.71 eV for O on Hf (−, spin 1/2). Ca on Ti (2−) has 6 O at 2.14 to 2.59 Å, where Ti had 5 O at 1.81 to 2.12 Å, and lies 0.5 Å off the site.", "O on Ca (4+), O on Ca (3+) and O on Hf (2+) are left out, since each doesn't hold that charge here, and takes electrons from the valence band or from distant atoms. O on Ti (6−), O on Ti (5−), Ca on O (2−), Ca on O (−), Hf on O (2−), Hf on O (−), Ti on O (2−) and Ti on O (−) are left out, since each doesn't hold that charge here, and gives electrons to the conduction band or to distant atoms. Whether a defect holds a charge was tested only in PBEsol or r²SCAN, so a state that is left out might be held with the Fermi level between r²SCAN's band edge and HSE06's. The n-type limit lies beyond r²SCAN's own band edge, so such a state could pin the Fermi level sooner. Ti on Hf wasn't calculated, being neutral at the ions' usual charges. But such an added ion may take another charge, so a limit may be too hopeful. One of the runs for O on Ti (4+) gave no usable energy, so a cheaper form may have been missed. A hole or an electron in a wide orbital that is made of a band's own states is taken to move with that band's edge from r²SCAN to HSE06. The formation energies above include that change, which is 0.56 eV for interstitial Ca (+, spin 1/2), 0.68 eV for O on Ti (5+, spin 3/2), 1.12 eV for Hf on O (4+) and 0.68 eV for Ca on Ti (−, spin 1/2).", "A self-trapped electron in the perfect crystal, which isn't counted here, costs nothing with the Fermi level 0.59 eV below the conduction-band bottom, so by this method it pins the Fermi level there first."]}, "run_times": {"this_property": ["Our DFT code, r²SCAN single point (44 atoms, 24 k-points): 7 s on 16 vCPUs (AMD EPYC).", "Our DFT code, HSE06 single point with band energies (44 atoms, 12 k-points, bands at 5 k-points): 4.2 min on 16 vCPUs (AMD EPYC).", "Our DFT code, r²SCAN single point with band energies (44 atoms, 48 k-points, bands at 4 k-points): 13 s on 16 vCPUs (AMD EPYC).", "Our DFT code, r²SCAN DFPT Γ-point phonons, permittivity and Born charges with their ground state (44 atoms, 24 k-points, further k-points of its own for the field's response): 12 min on 16 vCPUs (Intel Xeon).", "pydefect, finite-size charge corrections, 221 runs: 2 to 4 s each on 4 vCPUs, summing to 8.4 min.", "Its runs, timed or not, include those on the perfect crystal, and any on an element, but not those behind its hull of competing phases."]}}